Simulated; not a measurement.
{"formula": "Li2FePuO6", "space_group": "R3", "property": "magnetic ground state among collinear orders", "method": {"name": "r²SCAN+U (U = 2.5 eV on Fe)", "program": "dft", "known_error": "On oxides and halides with a U in our tests, it told rightly whether a magnet has a net moment or is an antiferromagnet in 158 of 184, missed measured ordered moments by 0.3 μB on average, and gave an order to 10 of 11 that really have none."}, "notes": ["The moments are spins alone, and a site's is that within a sphere whose radius is about 0.4 of its atom's shortest bond.", "The values with spin–orbit coupling rest on a further run, with no atom moved and the spins started along c. All the others leave it out. A small change in an actinide's spin doesn't show that the coupling matters little.", "A partly filled 5f shell has several states in r²SCAN, and a calculation can end in one that is up to 0.1 eV per atom above the lowest, with another gap and another ranking of the magnetic orders.", "The moments on plutonium are the spins alone, without the orbital moment, which opposes the spin and is usually as large or larger. The real moments on plutonium, and their order, may be quite different, or they may vanish.", "The fillings of the 5f orbitals in these states weren't compared, so some of the difference between them may not be a coupling of the spins.", "r²SCAN puts the filled 5f levels of plutonium too high and the empty ones too low, so the real gap may be much wider than r²SCAN's, as it was by 1.5 to 2 eV in our tests of three dioxides."], "caution": "Some of these results are doubtful; see the notes after them.", "values": {"magnetic_order": "ferromagnetic", "kind_of_order_is_decided_in_this_method": true, "net_moment_μB_per_formula_unit": 6.0, "magnetisation_T": 0.66, "site_moments_μB": {"Fe": 3.92, "Pu": 1.44}, "with_spin_orbit": {"sizes_of_spin_moments_μB": {"Fe": 3.92, "Pu": 1.32}, "net_spin_moment_μB_per_formula_unit": 5.94}, "without_it_on_the_same_k_points": {"sizes_of_spin_moments_μB": {"Fe": 3.92, "Pu": 1.44}, "net_spin_moment_μB_per_formula_unit": 6.0}, "list_of_orders": [{"order": "parallel spins", "energy_meV_per_magnetic_atom": 0}, {"order": "spins opposed in 1/6 of the Fe–Pu pairs at 3.75 Å and 1/6 at 3.80 Å", "energy_meV_per_magnetic_atom": 16.2}, {"order": "spins opposed in 1/3 of the Fe–Pu pairs at 3.75 Å and 1/3 at 3.80 Å", "energy_meV_per_magnetic_atom": 27}, {"order": "spins opposed in none of the Fe–Pu pairs at 3.75 Å and all at 3.80 Å", "energy_meV_per_magnetic_atom": 52}]}, "structure": {"cell": {"a": 5.169, "c": 13.836}, "sites": [["Li", "3a", 0, 0, 0], ["Li", "3a", 0, 0, 0.4909], ["Fe", "3a", 0, 0, 0.21], ["Pu", "3a", 0, 0, 0.7071], ["O", "9b", 0.041, 0.3433, 0.286], ["O", "9b", 0.044, 0.6991, 0.7853]], "relaxed_in": "r²SCAN+U (U = 2.5 eV on Fe)", "starting_structure": "a calculated one from the Alexandria database"}, "ground_state": {"method": "r²SCAN+U", "program": "dft", "energy_above_hull_meV_per_atom": 41}, "notes_on_the_results": {"notes": ["By their coarse meshes of k-points, the list's energies can be several meV off.", "The pairs that O bridges at over 140° are Fe–O–Pu at 3.75 Å (140°) and 3.80 Å (141°).", "This is the lowest state found from ten collinear starts. The list's distances and energies, per Fe or Pu atom, are from rougher runs with fewer k-points, on the structure relaxed from parallel spins. With the two compared states relaxed and with the full k-points, the best other state of short period (spins opposed in 1/3 of the pairs at 3.75 Å and 1/3 at 3.80 Å) lies 26 meV per Fe or Pu atom higher. An order that turns over less often, as with two layers up and two down, or unevenly, as with one spin in four, lies closer to parallel spins, at +15.6 meV per Fe or Pu atom with the full k-points, but isn't counted as the best other state. The list leaves out further states, from +53 up."]}}